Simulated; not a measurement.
{"subject": "A step of wet etching: the Si–O bond of Si(OH)₃–OB(OH)₃⁻, attacked in water by water, helped by H₃PO₄, with 3 further water molecules", "context": "The cluster is a free molecule that stands for one site of borosilicate glass, with no lattice to hold it. The etchant is met in hot phosphoric acid. Clusters and etchants are crossed systematically, so this needn't be a workable etch, and one step's rate isn't a film's etch rate.", "cluster_smiles": "O[B-](O)(O)[O:2][Si:1](O)(O)O", "etchant_smiles": "[OH2:3].OP(O)(O)=O", "numbered_atoms": "1 is the centre, 2 leaves it, and 3 or an atom like it attacks. Protons on N, O, S and halogens are free to move, so the names are of the starting forms.", "total_charge": -1, "method": {"search": "A learned potential (OrbMol-v2), with a correction for the solvent that we fitted to DFT, searched at random for the complexes, intermediates and saddles, with protons passing directly or by way of the other molecules. It kept only paths on which the named etchant breaks the named bond, though a water may bind the centre too, and which leave the cluster's other bonds whole. So an attack by another of the molecules, on another bond or on a capping group may be faster. Most of that search ran on a quicker network that we taught to copy the potential, which then refined the lowest. All structures are closed shells, so no path by way of radicals, or of the solid's own electrons and holes, was searched.", "structures_and_vibrations": "B3LYP-D4 in PySCF, in a C-PCM continuum of water with SMD's radii (but at least 2 Å for metals), then converged the lowest candidates, followed each saddle downhill to both its ends by relaxations in short steps, and gave the vibrations, by differences of its forces. Its basis is def2-SVP on H to F, and def2-TZVP on heavier atoms without the main groups' f functions, with diffuse functions on N, chalcogens and halogens. Every structure, vibration and energy here is from DFT or beyond. ", "energies": "Final energies are single points by PySCF, in the def2-TZVPD basis with density fitting, in SMD's continuum of water at 25 °C, with SMD18's radii for Br and I and at least 2 Å for each metal. Elements past Kr have def2's scalar-relativistic core potentials, and there is no other relativity, no spin–orbit coupling and no counterpoise correction. The second continuum is C-PCM, with 1.2 times the van der Waals radii (1.32 Å for H, and at least 2.4 Å for metals) and no surface tensions. The values in a vacuum are on the same structures. There most ions with two or more negative charges don't bind their last electrons, which only the basis holds in. CCSD(T) is a composite estimate of its basis limit in a vacuum, with ωB97M-V's solvation energy added: Hartree–Fock in quadruple zeta, MP2's correlation extrapolated from triple and quadruple zeta (both by PySCF), and Psi4's DLPNO-CCSD(T) less its local MP2 in triple zeta, with its normal cut-offs, but for a tight one on pairs and looser ones on triples. The bases are jun-cc-pV(n+d)Z for H, B to F and Al to Cl, cc-pwCVnZ for the d block, and aug-cc-pwCVnZ less its highest diffuse shell for the heavier p block, with core potentials from Cu on. The d block's outer cores and the heavier p block's d shells are correlated, and other cores are frozen. On 14 small reactions of ours, the local approximation was 0.014 eV (0.6% of their mean size) from canonical CCSD(T) on average, and at most 0.04 eV (3%), and bound every complex a little too weakly.", "charges_and_bond_orders": "Charges, Wiberg's bond orders (both in intrinsic atomic orbitals) and frontier levels are ωB97M-V's in SMD. Atoms are numbered by their lines in that point's own structure, and angles are in degrees.", "free_energies": "A free energy adds to each method's energy the zero-point and thermal terms of a rigid rotor and harmonic oscillator, with Grimme's free-rotor entropy for soft modes, at 1 mol/L. Each state is the lowest arrangement that was found for it, with no symmetry number or entropy of conformers, so values are for one bond. Changes of conformer and of hydrogen bonds, the moves of protons away from an intermediate's centre or within the reactants' and products' complexes, and a metal's uptake of water are all taken to be fast.", "barriers_and_rates": "The barrier is the largest rise in free energy along the path, from the separate reactants, their complex, or any intermediate that is reached before that rise's top. B3LYP-D4, with estimated thermal terms, judges which minima off the path are so reached. But where such a minimum seemed deep enough to raise the barrier, and its way in lay within about 30 kJ/mol of that top, ωB97M-V at 25 °C settles it for all methods. Every method's barrier is along the path that is lowest by ωB97M-V, which needn't be its own lowest. Rates are Eyring's, with no tunnelling or recrossing. The continuum is that of pure water at 25 °C at every temperature, which is a rough stand-in for a hot or concentrated bath, and its own entropy is counted in the energy. Bringing molecules together costs a gas's entropy here, so a barrier from the separate reactants probably grows too fast with temperature, by roughly 15 kJ/mol in 100 K, and these rates give no reliable activation energy."}, "known_errors": "These calculations missed their check against measurements, in every method. On 31 measured rates of molecules in water, ωB97M-V's barriers are 13 kJ/mol (17%) off on average, which is over a hundredfold in rate. It orders 49 of 53 clearly different pairs of molecules' rates rightly, but its differences are about as far off as the measured ones are large. Against 19 etch rates of Si, Ge and their compounds, each taken as one site's barrier, it's 27 kJ/mol (30%) off, and orders only 16 of 21 clear pairs rightly, so it doesn't predict selectivities. Its 22 activation energies are 30 kJ/mol (51%) too low on average. No molecule tested an oxidation, fluoride's attack on Si, or any bond of Si or Ge but Si–O, and nothing tested HfO₂, ZrO₂, a low-k film or any III–V compound but AlN. For Si–O bonds, ωB97M-V's barriers are 13 kJ/mol (19%) too high on average for four methylsiloxanes with H₃O⁺ and OH⁻, but 30 (30%) too low against six etch rates of silica. Water's own path also runs in such a bath, so a barrier above water's doesn't mean that this etchant slows the step. In our own tests, three new searches in place of the one, with an earlier and less thorough way of following them up, moved 102 barriers by 4 kJ/mol (6%) on average, 13 of them by over 10, and by at most 26. Converging and vibrating the structures again in a triple-zeta basis on every atom moved 21 smaller cases' barriers by 1.2 kJ/mol (1.4%) on average, and by at most 4. The forces leave out the grid's response. Adding it, on a finer grid, moved 34 structures' free energies by 0.3 kJ/mol on average (0.4% of a typical barrier), and by at most 3.", "separate_reactants": {"about": "The zero of every level is the cluster alone at 1 mol/L, and the etchant together with its waters at 1 mol/L, each in the continuum.", "cluster": {"centre": "Si6", "centre's_charge": 1.94, "centre's_neighbours": [{"atoms": "Si6–O5", "group": "O(B), which leaves", "length_ang": 1.614, "bond_order": 0.78, "charge": -0.95, "hydrogen_bonds_accepted": 0}, {"atoms": "Si6–O7", "group": "OH", "length_ang": 1.648, "bond_order": 0.73, "charge": -0.95, "hydrogen_bonds_accepted": 0, "angle_from_the_leaving_atom": 108}, {"atoms": "Si6–O8", "group": "OH", "length_ang": 1.643, "bond_order": 0.74, "charge": -0.92, "hydrogen_bonds_accepted": 0, "angle_from_the_leaving_atom": 112}, {"atoms": "Si6–O9", "group": "OH", "length_ang": 1.647, "bond_order": 0.72, "charge": -0.92, "hydrogen_bonds_accepted": 0, "angle_from_the_leaving_atom": 114}], "highest_filled_eV": -10.25, "lowest_empty_eV": 0.654}, "etchant_with_its_waters": {"molecules": "H₃PO₄ + 4 H₂O", "highest_filled_eV": -11.133}}, "mechanism": "associative: the centre takes a new group, and the bond breaks afterwards", "lowest_path_found": [{"point": "the reactants' complex", "molecules": "BSiH₇O₇ + H₂PO₄⁻ + 4 H₂O", "free_energy_at_25_C_kJ_per_mol": {"ωB97M-V": -17.6, "PBE0-D3(BJ)": -27.3, "r²SCAN-D4": -31.6, "LC-ωPBE-D3(BJ)": -17.8, "ωB97M-V in C-PCM": -30.3}, "energy_without_thermal_terms_by_ωB97M-V_kJ_per_mol": -93.1, "centre": "Si6", "centre's_charge": 1.93, "centre's_neighbours": [{"atoms": "Si6–O5", "group": "O(B), which leaves", "length_ang": 1.608, "bond_order": 0.75, "charge": -0.89, "hydrogen_bonds_accepted": 0}, {"atoms": "Si6–O7", "group": "OH", "length_ang": 1.634, "bond_order": 0.76, "charge": -0.95, "hydrogen_bonds_accepted": 0, "angle_from_the_leaving_atom": 108}, {"atoms": "Si6–O8", "group": "OH", "length_ang": 1.644, "bond_order": 0.74, "charge": -0.92, "hydrogen_bonds_accepted": 0, "angle_from_the_leaving_atom": 112}, {"atoms": "Si6–O9", "group": "OH", "length_ang": 1.643, "bond_order": 0.72, "charge": -0.92, "hydrogen_bonds_accepted": 1, "angle_from_the_leaving_atom": 113}]}, {"point": "saddle 1", "what": "Between the two ends of its descents, Si6–O17 forms and H28 moves from O13 to O5.", "unstable_mode_per_cm": "147i", "that_mode_mostly_changes": ["Si6–O17"], "free_energy_at_25_C_kJ_per_mol": {"ωB97M-V": 43.3, "PBE0-D3(BJ)": 40.7, "r²SCAN-D4": 36.5, "LC-ωPBE-D3(BJ)": 45.5, "ωB97M-V in C-PCM": 28.3}, "energy_without_thermal_terms_by_ωB97M-V_kJ_per_mol": -30.3, "centre": "Si6", "centre's_charge": 1.9, "centre's_neighbours": [{"atoms": "Si6–O5", "group": "OH(B), which leaves", "length_ang": 1.735, "bond_order": 0.54, "charge": -0.75, "hydrogen_bonds_accepted": 0}, {"atoms": "Si6–O7", "group": "OH", "length_ang": 1.635, "bond_order": 0.77, "charge": -0.93, "hydrogen_bonds_accepted": 0, "angle_from_the_leaving_atom": 99}, {"atoms": "Si6–O8", "group": "OH", "length_ang": 1.64, "bond_order": 0.75, "charge": -0.91, "hydrogen_bonds_accepted": 1, "angle_from_the_leaving_atom": 99}, {"atoms": "Si6–O9", "group": "OH", "length_ang": 1.657, "bond_order": 0.71, "charge": -0.87, "hydrogen_bonds_accepted": 1, "angle_from_the_leaving_atom": 94}, {"atoms": "Si6–O17", "group": "OH₂", "length_ang": 2.232, "bond_order": 0.24, "charge": -0.72, "hydrogen_bonds_accepted": 0, "angle_from_the_leaving_atom": 176}], "other_changing_bonds": [{"atoms": "O5–H28", "length_ang": 1.037, "bond_order": 0.61}, {"atoms": "O13–H28", "length_ang": 1.484, "bond_order": 0.2}]}, {"point": "intermediate 1", "what": "an adduct", "molecules": "BSiH₉O₈ + H₂PO₄⁻ + 3 H₂O", "free_energy_at_25_C_kJ_per_mol": {"ωB97M-V": 43.1, "PBE0-D3(BJ)": 40.3, "r²SCAN-D4": 35.7, "LC-ωPBE-D3(BJ)": 44.0, "ωB97M-V in C-PCM": 30.3}, "energy_without_thermal_terms_by_ωB97M-V_kJ_per_mol": -34.4, "centre": "Si6", "centre's_charge": 1.89, "centre's_neighbours": [{"atoms": "Si6–O5", "group": "OH(B), which leaves", "length_ang": 1.769, "bond_order": 0.51, "charge": -0.74, "hydrogen_bonds_accepted": 0}, {"atoms": "Si6–O7", "group": "OH", "length_ang": 1.641, "bond_order": 0.76, "charge": -0.94, "hydrogen_bonds_accepted": 0, "angle_from_the_leaving_atom": 96}, {"atoms": "Si6–O8", "group": "OH", "length_ang": 1.648, "bond_order": 0.74, "charge": -0.91, "hydrogen_bonds_accepted": 1, "angle_from_the_leaving_atom": 97}, {"atoms": "Si6–O9", "group": "OH", "length_ang": 1.667, "bond_order": 0.69, "charge": -0.87, "hydrogen_bonds_accepted": 1, "angle_from_the_leaving_atom": 91}, {"atoms": "Si6–O17", "group": "OH₂", "length_ang": 2.03, "bond_order": 0.33, "charge": -0.7, "hydrogen_bonds_accepted": 0, "angle_from_the_leaving_atom": 177}]}, {"point": "saddle 2", "what": "Between the two ends of its descents, H31 moves from O16 to O10 and H32 moves from O17 to O16.", "unstable_mode_per_cm": "536i", "that_mode_mostly_changes": ["O16–H31", "O10–H31"], "free_energy_at_25_C_kJ_per_mol": {"ωB97M-V": 57.1, "PBE0-D3(BJ)": 51.0, "r²SCAN-D4": 40.9, "LC-ωPBE-D3(BJ)": 54.3, "ωB97M-V in C-PCM": 57.2}, "energy_without_thermal_terms_by_ωB97M-V_kJ_per_mol": -14.7, "centre": "Si6", "centre's_charge": 1.87, "centre's_neighbours": [{"atoms": "Si6–O5", "group": "OH(B), which leaves", "length_ang": 1.997, "bond_order": 0.35, "charge": -0.74, "hydrogen_bonds_accepted": 0}, {"atoms": "Si6–O7", "group": "OH", "length_ang": 1.661, "bond_order": 0.73, "charge": -0.93, "hydrogen_bonds_accepted": 0, "angle_from_the_leaving_atom": 86}, {"atoms": "Si6–O8", "group": "OH", "length_ang": 1.716, "bond_order": 0.62, "charge": -0.96, "hydrogen_bonds_accepted": 0, "angle_from_the_leaving_atom": 177}, {"atoms": "Si6–O9", "group": "OH", "length_ang": 1.672, "bond_order": 0.71, "charge": -0.94, "hydrogen_bonds_accepted": 0, "angle_from_the_leaving_atom": 87}, {"atoms": "Si6–O17", "group": "OH", "length_ang": 1.686, "bond_order": 0.65, "charge": -0.87, "hydrogen_bonds_accepted": 1, "angle_from_the_leaving_atom": 87}], "other_changing_bonds": [{"atoms": "O10–H31", "length_ang": 1.208, "bond_order": 0.42}, {"atoms": "O16–H31", "length_ang": 1.207, "bond_order": 0.42}, {"atoms": "O16–H32", "length_ang": 1.026, "bond_order": 0.66}, {"atoms": "O17–H32", "length_ang": 1.535, "bond_order": 0.18}]}, {"point": "intermediate 2", "what": "an adduct", "molecules": "BSiH₉O₈ + H₂PO₄⁻ + 3 H₂O", "free_energy_at_25_C_kJ_per_mol": {"ωB97M-V": 37.9, "PBE0-D3(BJ)": 35.5, "r²SCAN-D4": 29.4, "LC-ωPBE-D3(BJ)": 38.3, "ωB97M-V in C-PCM": 33.6}, "energy_without_thermal_terms_by_ωB97M-V_kJ_per_mol": -46.2, "centre": "Si6", "centre's_charge": 1.88, "centre's_neighbours": [{"atoms": "Si6–O5", "group": "OH(B), which leaves", "length_ang": 1.968, "bond_order": 0.36, "charge": -0.72, "hydrogen_bonds_accepted": 0}, {"atoms": "Si6–O7", "group": "OH", "length_ang": 1.648, "bond_order": 0.76, "charge": -0.93, "hydrogen_bonds_accepted": 0, "angle_from_the_leaving_atom": 88}, {"atoms": "Si6–O8", "group": "OH", "length_ang": 1.721, "bond_order": 0.63, "charge": -0.95, "hydrogen_bonds_accepted": 0, "angle_from_the_leaving_atom": 175}, {"atoms": "Si6–O9", "group": "OH", "length_ang": 1.69, "bond_order": 0.66, "charge": -0.87, "hydrogen_bonds_accepted": 1, "angle_from_the_leaving_atom": 85}, {"atoms": "Si6–O18", "group": "OH", "length_ang": 1.694, "bond_order": 0.64, "charge": -0.86, "hydrogen_bonds_accepted": 2, "angle_from_the_leaving_atom": 83}]}, {"point": "saddle 3", "what": "Between the two ends of its descents, Si6–O5 breaks.", "unstable_mode_per_cm": "138i", "that_mode_mostly_changes": ["O5–Si6"], "free_energy_at_25_C_kJ_per_mol": {"ωB97M-V": 38.4, "PBE0-D3(BJ)": 38.9, "r²SCAN-D4": 32.1, "LC-ωPBE-D3(BJ)": 42.3, "ωB97M-V in C-PCM": 33.8}, "energy_without_thermal_terms_by_ωB97M-V_kJ_per_mol": -42.4, "centre": "Si6", "centre's_charge": 1.9, "centre's_neighbours": [{"atoms": "Si6–O5", "group": "OH(B), which leaves", "length_ang": 2.268, "bond_order": 0.21, "charge": -0.74, "hydrogen_bonds_accepted": 0}, {"atoms": "Si6–O7", "group": "OH", "length_ang": 1.631, "bond_order": 0.79, "charge": -0.93, "hydrogen_bonds_accepted": 0, "angle_from_the_leaving_atom": 83}, {"atoms": "Si6–O8", "group": "OH", "length_ang": 1.683, "bond_order": 0.68, "charge": -0.94, "hydrogen_bonds_accepted": 0, "angle_from_the_leaving_atom": 176}, {"atoms": "Si6–O9", "group": "OH", "length_ang": 1.673, "bond_order": 0.68, "charge": -0.87, "hydrogen_bonds_accepted": 1, "angle_from_the_leaving_atom": 80}, {"atoms": "Si6–O18", "group": "OH", "length_ang": 1.676, "bond_order": 0.66, "charge": -0.86, "hydrogen_bonds_accepted": 2, "angle_from_the_leaving_atom": 79}]}, {"point": "the products' complex", "molecules": "BH₅O₄ + SiH₄O₄ + H₂PO₄⁻ + 3 H₂O", "free_energy_at_25_C_kJ_per_mol": {"ωB97M-V": -9.8, "PBE0-D3(BJ)": -19.7, "r²SCAN-D4": -23.6, "LC-ωPBE-D3(BJ)": -9.4, "ωB97M-V in C-PCM": -21.0}, "energy_without_thermal_terms_by_ωB97M-V_kJ_per_mol": -86.1, "centre": "Si6", "centre's_charge": 1.93, "centre's_neighbours": [{"atoms": "Si6–O5", "group": "OH(B), which leaves", "length_ang": 3.677, "bond_order": 0, "charge": -0.76, "hydrogen_bonds_accepted": 1}, {"atoms": "Si6–O7", "group": "OH", "length_ang": 1.637, "bond_order": 0.74, "charge": -0.93, "hydrogen_bonds_accepted": 1}, {"atoms": "Si6–O8", "group": "OH", "length_ang": 1.631, "bond_order": 0.77, "charge": -0.94, "hydrogen_bonds_accepted": 0}, {"atoms": "Si6–O9", "group": "OH", "length_ang": 1.637, "bond_order": 0.75, "charge": -0.92, "hydrogen_bonds_accepted": 0}, {"atoms": "Si6–O17", "group": "OH", "length_ang": 1.642, "bond_order": 0.72, "charge": -0.92, "hydrogen_bonds_accepted": 1}]}], "barrier": {"at_25_C_kJ_per_mol": {"ωB97M-V": 74.7, "PBE0-D3(BJ)": 78.3, "r²SCAN-D4": 72.5, "LC-ωPBE-D3(BJ)": 72.1, "ωB97M-V in C-PCM": 87.5}, "range_over_the_methods_kJ_per_mol": 15.4, "that_range_as_percent_of_ωB97M-V's_barrier": 21, "by_ωB97M-V_it_runs": "from the reactants' complex to saddle 2", "its_parts_by_ωB97M-V_kJ_per_mol": {"energy_in_a_vacuum": 154.2, "the_continuum": -75.8, "zero_point_energy": -6.9, "thermal_enthalpy": -3.5, "minus_T_times_entropy": 6.8}, "the_same_rise_by_the_structures'_B3LYP-D4_kJ_per_mol": 93.2}, "rates": [{"celsius": 25, "barrier_by_ωB97M-V_kJ_per_mol": 74.7, "log10_of_the_rate_per_second_with_1_mol_per_L_of_etchant": {"ωB97M-V": -0.3, "PBE0-D3(BJ)": -0.9, "r²SCAN-D4": 0.1, "LC-ωPBE-D3(BJ)": 0.2, "ωB97M-V in C-PCM": -2.5}, "log10_of_the_dilute_rate_constant_from_the_separate_reactants_by_ωB97M-V_L_per_mol_s": 2.8}, {"celsius": 80, "barrier_by_ωB97M-V_kJ_per_mol": 75.9, "log10_of_the_rate_per_second_with_1_mol_per_L_of_etchant": {"ωB97M-V": 1.6, "PBE0-D3(BJ)": 1.1, "r²SCAN-D4": 2.0, "LC-ωPBE-D3(BJ)": 2.0, "ωB97M-V in C-PCM": -0.2}}, {"celsius": 160, "barrier_by_ωB97M-V_kJ_per_mol": 89.4, "log10_of_the_rate_per_second_with_1_mol_per_L_of_etchant": {"ωB97M-V": 2.2, "PBE0-D3(BJ)": 2.9, "r²SCAN-D4": 3.9, "LC-ωPBE-D3(BJ)": 2.5, "ωB97M-V in C-PCM": 2.0}}], "net_reaction": {"about": "That bond's reaction with the neutral reagent, between separate molecules in the continuum with no explicit water, each at 1 mol/L but for water, which is pure. Against eight measured equilibria, ωB97M-V's net reactions are 28 kJ/mol (109%) too favourable for the four in which HF replaces a borate's OH, and 6 (47%) off on average for the rest.", "smiles": "O + O[B-](O)(O)O[Si](O)(O)O >> O[B-](O)(O)O + O[Si](O)(O)O", "free_energy_at_25_C_kJ_per_mol": {"ωB97M-V": 11.2, "PBE0-D3(BJ)": 10.7, "r²SCAN-D4": 12.0, "LC-ωPBE-D3(BJ)": 10.7, "CCSD(T)": 11.0, "ωB97M-V in C-PCM": 19.7}, "energy_without_thermal_terms_by_ωB97M-V_kJ_per_mol": 32.0}, "other_saddles_or_held_points": {"about": "These are the structures' own B3LYP-D4 energies, with no thermal terms, above the reactants' complex. None is on the paths above.", "list": [{"between": ["the reactants' complex", "an adduct"], "is_a_saddle": true, "energy_kJ_per_mol": 71.4, "changing_bonds_ang": ["Si–O 2.21"]}, {"between": ["the reactants' complex", "an adduct"], "is_a_saddle": true, "energy_kJ_per_mol": 85.6, "changing_bonds_ang": ["Si–O 1.87", "O–H 1.13", "O–H 1.29"]}, {"between": ["the products' complex", "intermediate 1"], "is_a_saddle": true, "energy_kJ_per_mol": 108.2, "changing_bonds_ang": ["O–Si 2.33", "O–H 1.42", "O–H 1.07"]}, {"between": ["the products' complex", "an adduct"], "is_a_saddle": true, "energy_kJ_per_mol": 117.7, "changing_bonds_ang": ["O–H 1.29", "O–H 1.14", "O–H 1.47", "O–H 1.05"]}, {"between": ["intermediate 2", "an adduct"], "is_a_saddle": true, "energy_kJ_per_mol": 123.5, "changing_bonds_ang": ["O–H 2.32"]}]}, "starts_in_the_search": 9044, "series": ["Si(OH)₃ bound to a glass's dopant through O, in which what changes is the group that leaves", "Si(OH)₃–OB(OH)₃⁻ with each etchant"], "structures_ang": {"the separate cluster": ["O 0.660 1.248 1.490", "B -0.306 0.171 1.247", "O -1.545 0.783 0.691", "O -0.539 -0.553 2.501", "O 0.184 -0.794 0.209", "Si 0.475 -0.448 -1.340", "O -0.612 0.690 -1.827", "O 0.408 -1.780 -2.300", "O 2.016 0.052 -1.638", "H 1.458 0.896 1.908", "H -1.823 1.538 1.226", "H -1.114 -1.315 2.348", "H -1.157 0.959 -1.045", "H -0.431 -2.262 -2.340", "H 2.328 0.815 -1.130"], "the reactants' complex": ["O 1.094 0.411 -3.043", "B 1.467 1.263 -1.910", "O 0.110 1.949 -1.465", "O 2.394 2.322 -2.197", "O 1.937 0.409 -0.863", "Si 2.227 0.224 0.708", "O 1.886 -1.322 1.114", "O 3.793 0.547 1.086", "O 1.396 1.282 1.652", "O -3.819 -2.669 1.067", "O -0.407 -2.154 0.045", "P -1.214 -1.375 -0.972", "O -2.601 -2.112 -1.217", "O -0.579 -1.479 -2.417", "O -1.446 0.083 -0.609", "O 0.558 3.616 0.518", "O -1.150 0.659 2.038", "O -1.536 -2.103 2.495", "H 0.770 0.923 -3.798", "H -0.546 1.249 -1.122", "H 2.103 2.874 -2.936", "H 1.050 -1.680 0.705", "H 4.480 0.162 0.522", "H 0.451 1.027 1.878", "H -3.081 -2.547 1.713", "H -4.076 -3.601 1.145", "H 1.268 4.244 0.309", "H 0.243 2.642 -0.746", "H 0.073 -0.738 -2.667", "H -3.086 -2.354 -0.368", "H 0.987 2.900 1.046", "H -1.256 -0.230 2.438", "H -1.335 0.492 1.079", "H -1.031 -2.205 1.645", "H -1.122 -2.708 3.129"], "saddle 1": ["O 2.807 -0.021 0.106", "B 1.871 -0.038 1.213", "O 1.926 -1.238 2.042", "O 1.993 1.171 2.003", "O 0.421 -0.098 0.621", "Si -0.966 0.942 0.682", "O -0.576 1.817 2.007", "O -0.847 1.638 -0.799", "O -2.044 -0.305 0.837", "O -2.646 3.541 -1.519", "O -1.663 -2.990 0.723", "P -0.240 -3.378 0.090", "O 0.213 -2.195 -0.759", "O 0.761 -3.496 1.328", "O -0.364 -4.713 -0.556", "O 1.407 1.076 -2.089", "O -2.840 2.148 0.809", "O 0.569 -1.285 -3.262", "H 2.948 -0.911 -0.248", "H 2.815 -1.383 2.397", "H 2.434 1.876 1.507", "H 0.384 1.701 2.232", "H -0.004 1.435 -1.307", "H -2.981 -0.057 0.824", "H -1.857 2.951 -1.477", "H -2.295 4.441 -1.435", "H -1.809 -2.010 0.804", "H 0.330 -0.930 0.009", "H 1.200 -2.630 1.599", "H 1.968 0.745 -1.349", "H 1.166 0.260 -2.591", "H -2.838 2.696 1.610", "H -2.929 2.779 0.049", "H 0.426 -1.737 -2.392", "H 1.257 -1.802 -3.707"], "intermediate 1": ["O 2.752 -0.030 0.091", "B 1.809 -0.001 1.197", "O 1.858 -1.179 2.062", "O 1.961 1.225 1.957", "O 0.369 -0.053 0.610", "Si -1.068 0.977 0.654", "O -0.597 1.891 1.933", "O -0.931 1.555 -0.883", "O -2.054 -0.343 0.908", "O -2.511 3.722 -1.338", "O -1.603 -2.997 0.801", "P -0.215 -3.369 0.086", "O 0.175 -2.180 -0.782", "O 0.853 -3.485 1.268", "O -0.357 -4.707 -0.554", "O 1.378 1.026 -2.127", "O -2.784 2.060 0.712", "O 0.635 -1.375 -3.295", "H 2.873 -0.931 -0.240", "H 2.739 -1.295 2.446", "H 2.403 1.912 1.437", "H 0.361 1.752 2.149", "H -0.073 1.350 -1.357", "H -3.007 -0.174 0.866", "H -1.772 3.080 -1.449", "H -2.085 4.572 -1.147", "H -1.759 -2.016 0.877", "H 0.282 -0.876 0.005", "H 1.234 -2.603 1.573", "H 1.928 0.712 -1.372", "H 1.169 0.202 -2.629", "H -2.976 2.447 1.582", "H -2.809 2.809 0.048", "H 0.459 -1.789 -2.411", "H 1.364 -1.888 -3.675"], "saddle 2": ["O 2.727 -1.481 0.262", "B 2.197 -0.488 1.239", "O 2.626 0.834 0.853", "O 2.594 -0.776 2.620", "O 0.688 -0.619 1.224", "Si -0.724 0.479 2.112", "O 0.317 0.562 3.404", "O -1.890 1.421 2.948", "O -1.763 -0.803 1.843", "O -2.768 0.472 -2.106", "O 1.100 0.676 -3.814", "P 0.845 0.096 -2.338", "O 2.030 -0.937 -2.155", "O -0.477 -0.651 -2.326", "O 0.969 1.258 -1.397", "O -2.656 2.257 -0.482", "O -0.575 1.558 0.825", "O -0.728 -2.387 -0.291", "H 2.503 -2.389 0.512", "H 2.199 1.089 0.012", "H 3.469 -0.410 2.813", "H 1.173 0.091 3.291", "H -2.728 1.510 2.476", "H -1.486 -1.494 1.215", "H -3.373 -0.213 -1.777", "H -1.844 0.036 -2.192", "H 0.930 0.039 -4.528", "H 2.284 -1.174 -1.189", "H -0.657 -1.847 -1.121", "H -2.492 3.102 -0.933", "H -2.720 1.372 -1.301", "H -1.828 2.051 0.087", "H 0.028 1.328 0.076", "H -0.320 -3.244 -0.483", "H 0.351 -1.316 0.618"], "intermediate 2": ["O 1.604 -1.580 -1.594", "B 1.250 -0.197 -1.517", "O 2.400 0.561 -0.794", "O 1.080 0.409 -2.811", "O 0.017 0.086 -0.716", "Si -1.879 -0.194 -1.162", "O -1.555 0.364 -2.679", "O -3.569 -0.371 -1.433", "O -1.579 -1.810 -0.770", "O 3.089 -0.556 1.439", "O -0.153 -1.756 3.947", "P -0.456 -1.269 2.575", "O 0.506 -0.284 1.926", "O -0.596 -2.539 1.611", "O -1.903 -0.573 2.574", "O -0.249 2.352 1.587", "O 1.758 2.972 -0.112", "O -2.138 0.804 0.182", "H 1.516 -2.030 -0.743", "H 0.983 2.819 0.498", "H 1.564 -0.067 -3.500", "H -0.598 0.465 -2.903", "H -3.811 -0.570 -2.347", "H -2.380 -2.349 -0.854", "H 2.140 -0.567 1.746", "H 3.342 -1.487 1.337", "H -2.053 -0.027 1.762", "H 2.736 0.105 0.051", "H -0.904 -2.306 0.689", "H 0.200 -0.017 0.256", "H 0.119 1.498 1.912", "H 2.164 1.524 -0.556", "H 1.403 3.476 -0.861", "H -3.066 1.081 0.240", "H -0.982 2.032 1.021"], "saddle 3": ["O 1.668 -1.590 -1.537", "B 1.280 -0.208 -1.476", "O 2.497 0.579 -0.833", "O 1.062 0.363 -2.787", "O 0.110 0.094 -0.661", "Si -2.073 -0.201 -1.203", "O -1.584 0.379 -2.647", "O -3.722 -0.349 -1.501", "O -1.665 -1.772 -0.799", "O 3.127 -0.513 1.450", "O -0.204 -1.854 3.936", "P -0.437 -1.285 2.582", "O 0.553 -0.264 2.045", "O -0.528 -2.500 1.539", "O -1.890 -0.601 2.550", "O -0.260 2.327 1.559", "O 1.785 2.985 -0.106", "O -2.210 0.779 0.150", "H 1.517 -2.042 -0.696", "H 1.003 2.807 0.484", "H 1.523 -0.129 -3.480", "H -0.608 0.427 -2.817", "H -3.974 -0.560 -2.411", "H -2.416 -2.382 -0.877", "H 2.183 -0.524 1.769", "H 3.384 -1.444 1.365", "H -2.043 -0.060 1.736", "H 2.819 0.142 0.024", "H -0.877 -2.242 0.643", "H 0.285 -0.025 0.299", "H 0.103 1.479 1.906", "H 2.242 1.531 -0.592", "H 1.437 3.509 -0.844", "H -3.105 1.143 0.253", "H -0.980 2.002 0.979"], "the products' complex": ["O 2.836 -1.100 -0.019", "B 2.086 -0.416 1.037", "O 1.605 0.955 0.373", "O 2.840 -0.035 2.198", "O 0.934 -1.189 1.417", "Si -2.423 0.057 0.582", "O -1.361 0.002 1.826", "O -2.540 -1.392 -0.156", "O -3.875 0.520 1.181", "O 0.320 -3.447 -0.045", "O 0.052 -0.659 -4.049", "P 0.267 -0.825 -2.472", "O 1.757 -1.346 -2.367", "O -0.716 -1.881 -2.039", "O 0.153 0.516 -1.775", "O -1.440 3.786 0.347", "O -2.053 1.231 -0.505", "O 0.167 2.339 2.067", "H 3.715 -0.714 -0.143", "H 1.044 0.811 -0.452", "H 3.555 0.581 1.987", "H -0.490 -0.486 1.678", "H -1.884 -1.593 -0.879", "H -4.189 0.115 2.003", "H -0.052 -2.975 -0.829", "H 1.101 -3.912 -0.382", "H 0.590 0.042 -4.456", "H 2.179 -1.254 -1.444", "H 1.075 1.535 1.014", "H -2.212 4.205 0.756", "H -0.356 2.983 1.532", "H -1.767 2.920 0.007", "H -1.252 1.027 -1.067", "H -0.460 1.596 2.204", "H 0.792 -1.997 0.871"]}, "run_times": ["search by a learned potential (OrbMol-v2) plus a model of solvation (35 atoms): 1,420 s on 32 vCPUs (AMD EPYC).", "convergence of saddles, with the descents to their ends, by B3LYP-D4 in C-PCM water, in PySCF, 8 runs (35 atoms): 890 to 2,170 s each on 16 vCPUs (AMD EPYC, Intel Xeon).", "relaxation of the lowest candidates by B3LYP-D4 in C-PCM water, in PySCF, 4 runs (35 atoms): 672 to 796 s each on 16 vCPUs (AMD EPYC).", "vibrations by B3LYP-D4 in C-PCM water, in PySCF, 7 runs (35 atoms): 1,261 to 2,052 s each on 32 vCPUs (AMD EPYC, Intel Xeon).", "search by a learned potential (OrbMol-v2) plus a model of solvation, 2 runs (15 to 20 atoms): 170 to 636 s each on 16 vCPUs (AMD EPYC, Intel Xeon).", "relaxation of the lowest candidates by B3LYP-D4 in C-PCM water, in PySCF, 4 runs (3 to 15 atoms): 17 to 198 s each on 4 vCPUs (AMD EPYC, Intel Xeon).", "vibrations by B3LYP-D4 in C-PCM water, in PySCF, 2 runs (15 to 20 atoms): 179 to 343 s each on 16 vCPUs (AMD EPYC).", "relaxation of the lowest candidates by B3LYP-D4 in C-PCM water, in PySCF (20 atoms): 182 s on 8 vCPUs (AMD EPYC).", "search by a learned potential (OrbMol-v2) plus a model of solvation, 3 runs (3 to 9 atoms): 10 to 208 s each on 4 vCPUs (AMD EPYC).", "vibrations by B3LYP-D4 in C-PCM water, in PySCF, 3 runs (3 to 9 atoms): 7 to 102 s each on 4 vCPUs (AMD EPYC).", "def2-TZVPD single points in PySCF, in four functionals in SMD water, and in ωB97M-V also in C-PCM and a vacuum, 7 runs (35 atoms): 1,553 to 1,920 s each on 8 vCPUs (AMD EPYC, Intel Xeon).", "def2-TZVPD single points in PySCF, in four functionals in SMD water, and in ωB97M-V also in C-PCM and a vacuum, 5 runs (3 to 20 atoms): 18 to 464 s each on 4 vCPUs (AMD EPYC, Intel Xeon)."]}